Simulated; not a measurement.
{"formula": "EuAl2Se2S2", "space_group": "Cccm", "property": "band gap", "method": {"name": "HSE06, without phonons or spin–orbit coupling", "program": "our DFT code", "known_error": "In our tests on three rock-salt chalcogenides of divalent europium, HSE06's gap was 1 to 1.5 eV narrower than the measured one, and we have no test on its other compounds."}, "notes": ["The least direct gap is taken within one spin.", "With divalent europium this gap depends on the code: VASP's is usually about 0.3 eV narrower than our DFT code's.", "HSE06 with spin–orbit coupling isn't set up here for magnets.", "Coordinates of k are in the reciprocal axes of the conventional cell.", "The remaining notes are on the crystal's structure and ground state.", "r²SCAN can make the volume of a compound of divalent Eu 5% too small.", "r²SCAN puts europium's filled 4f states too high, so the real gap may be much wider than r²SCAN's.", "r²SCAN+rVV10 can choose the wrong magnetic order, or give one to a crystal that really has none."], "caution": "The crystal's structure or ground state is in some doubt; see the notes after the results.", "structure": {"cell": {"a": 6.085, "b": 10.509, "c": 10.647}, "sites": [["Eu", "4a", 0, 0, 0.25], ["Al", "8l", 0.0076, 0.2621, 0], ["Se", "8k", 0.25, 0.25, 0.3303], ["S", "8l", 0.2302, 0.0871, 0]], "relaxed_in": "r²SCAN+rVV10", "starting_structure": "a calculated one, made by putting other elements into a structure from the Materials Project or the Crystallography Open Database and relaxing it with the learned potential PET-OMat"}, "values": {"band_gap_eV": 3.09, "gap_type": "indirect", "valence_top_at": "zone-boundary point k = (0, 1, 0)", "conduction_bottom_at": "Γ", "least_direct_gap_eV": 3.12, "least_direct_gap_at": "Γ", "band_gap_with_spin_orbit_eV": null}, "ground_state": {"method": "r²SCAN+rVV10", "program": "our DFT code", "energy_above_hull_meV_per_atom": 6, "band_gap_eV": 1.0, "magnetic_order": "ferromagnetic", "kind_of_order_is_decided_in_this_method": false}, "notes_on_the_results": {"notes": ["Both edges belong to the majority spin.", "The remaining notes are on the crystal's structure and ground state.", "The magnetic order is undecided, since the lowest states are too close to rank with confidence.", "The gap depends on the order: in r²SCAN+rVV10 and on the same k-points, another state, with opposed spins and no net moment, has a gap that is 0.19 eV wider."]}, "run_times": {"this_property": ["Our DFT code, HSE06 single point with band energies (14 atoms, 24 k-points, bands at 4 k-points, spin-polarised): 41 s on 16 vCPUs (Intel Xeon)."]}}